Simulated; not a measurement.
{"formula": "CeMo2Si2C", "space_group": "P4/mmm", "property": "plasma frequency and Fermi velocity", "method": {"name": "r²SCAN", "program": "The DFT code and BoltzTraP2 26.3.1", "known_error": "In our tests on 28 metals, its plasma frequencies missed the measured ones by 13% in the median and were mostly too high, most of all in the magnets Fe and FeSn, at 1.7 and 2.6 times the measured."}, "notes": ["BoltzTraP2 interpolated the bands from 693 irreducible k-points. The sums over the Fermi surface are at 300 K, without spin–orbit coupling. The plasma frequency is Drude's, unscreened. All electrons are taken to have one mean free path λ, which isn't calculated. Correlations that make electrons heavier are left out.", "These are the figures of the magnetic order that is given, and can change much with that order.", "Where Ce's 4f states lie at the Fermi level, their correlation can make the real velocity and plasma frequency far lower.", "The remaining notes are on the crystal's structure and ground state.", "r²SCAN leaves the 4f electron of trivalent Ce at the Fermi level, which can make an insulator a metal. A partly filled 4f shell has several states in r²SCAN, and a calculation can end in one that is up to 0.1 eV per atom above the lowest.", "r²SCAN can give a metal moments that are too large, or that the real one lacks, and can choose the wrong order."], "values": {"plasma_frequency_eV": 2.66, "rms_fermi_velocity_1e5_m_per_s": 3.07, "resistivity_times_mean_free_path_1e-16_ohm_m2": 23.3, "lowest_plasma_frequency_eV": 2.63, "highest_plasma_frequency_eV": 2.67, "resistivity_times_mean_free_path_along_best_axis_1e-16_ohm_m2": 22.7, "resistivity_times_mean_free_path_along_worst_axis_1e-16_ohm_m2": 24.5}, "structure": {"cell": {"a": 4.218, "c": 5.357}, "sites": [["Ce", "1a", 0, 0, 0], ["Mo", "2e", 0, 0.5, 0.5], ["Si", "2h", 0.5, 0.5, 0.2215], ["C", "1b", 0, 0, 0.5]], "relaxed_in": "r²SCAN", "starting_structure": "a calculated one from the Materials Project"}, "ground_state": {"method": "r²SCAN", "program": "dft", "energy_above_hull_meV_per_atom": 0, "magnetic_order": "antiferromagnetic"}, "notes_on_the_results": {"notes": ["The plasma frequency is 2.67 eV in the ab plane and 2.63 along c, with a root mean square of 2.66. On their own k-mesh, these sums have 0.46 states per eV and atom at the Fermi level.", "The resistivity times λ is 22.7 × 10⁻¹⁶ Ω m² in the ab plane and 24.5 along c, with a harmonic mean of 23.3."]}, "run_times": {"this_property": ["r²SCAN single point with band energies, 7 runs (12 atoms, 432 k-points, spin-polarised): from 39 s (bands at 54 k-points) to 82 s (bands at 693 k-points) on 16 vCPUs (AMD EPYC), summing to 6.5 min.", "BoltzTraP2, band interpolation and Boltzmann transport, 4 runs (12 atoms, 18 bands): from 5 s (54 irreducible k-points) to 9 s (693 irreducible k-points) on 4 vCPUs (AMD EPYC), summing to 26 s.", "Together these used 1.8 vCPU-hours."]}}